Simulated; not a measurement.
{"formula": "C18H12FNO3", "space_group": "P-1", "property": "effective masses", "method": {"name": "r²SCAN+rVV10 without spin–orbit coupling or phonons, as the bare bands' conductivity masses, averaged over each edge's carriers at 300 K", "program": "The DFT code and BoltzTraP2 26.3.1"}, "notes": ["A carrier's mass is the harmonic mean over directions.", "The distance to the next band is the least at one k-point, among the states within 0.1 eV of the edge.", "A density-of-states mass gives the effective density of states at 300 K, and can lie under the conductivity mass where a band isn't parabolic.", "Values are capped at 50 mₑ. A heavier mass is only rough, and the interpolation's noise can make it far too light.", "Coordinates of k are in the reciprocal axes of the conventional cell."], "caution": "Some of these results are doubtful; see the notes after them.", "values": {"electron_mass_mₑ": 5.5, "electron_masses_by_direction_mₑ": {"along [110]": 1.9, "at 6° from [1−10]": 43, "at 3° from the normal to the ab plane": "over 50"}, "electron_density_of_states_mass_mₑ": 8.6, "effective_density_of_conduction_states_at_300_K_per_cm3": 6.4e+20, "conduction_bottom_at": "zone-boundary point k = (0.5, 0, −0.5)", "distance_to_the_next_conduction_band_eV": 0.2, "hole_mass_mₑ": 11, "hole_masses_by_direction_mₑ": {"at 18° from [110]": 5.0, "at 16° from [1−10]": 23, "at 11° from the normal to the ab plane": "over 50"}, "hole_density_of_states_mass_mₑ": 7.7, "effective_density_of_valence_states_at_300_K_per_cm3": 5.3e+20, "valence_top_at": "zone-boundary point k = (0.5, −0.5, 0)", "distance_to_the_next_valence_band_eV": 0.21}, "structure": {"cell": {"a": 7.247, "b": 8.022, "c": 11.932, "alpha": 91.72, "beta": 107.45, "gamma": 105.52}, "sites": [["C", "2i", -0.0053, 0.3483, 0.1087], ["C", "2i", 0.1059, 0.7801, 0.9888], ["C", "2i", 0.1158, 0.5575, 0.8524], ["C", "2i", 0.2353, 0.8204, 0.636], ["C", "2i", 0.2338, 0.9573, 0.7099], ["C", "2i", 0.2424, 0.1195, 0.6707], ["C", "2i", 0.2468, 0.8451, 0.5232], ["C", "2i", 0.2566, 0.0076, 0.4836], ["C", "2i", 0.2542, 0.1456, 0.5577], ["C", "2i", 0.2611, 0.032, 0.3616], ["C", "2i", 0.2582, 0.3172, 0.5161], ["C", "2i", 0.2727, 0.2269, 0.1987], ["C", "2i", 0.2746, 0.204, 0.3231], ["C", "2i", 0.2738, 0.3381, 0.3953], ["C", "2i", 0.3135, 0.8225, 0.0415], ["C", "2i", 0.3235, 0.5964, 0.9068], ["C", "2i", 0.3117, 0.5246, 0.2491], ["C", "2i", 0.4192, 0.7311, 0.9979], ["H", "2i", 0.0193, 0.8448, 0.0252], ["H", "2i", 0.0426, 0.4557, 0.7782], ["H", "2i", 0.1719, 0.1105, 0.1402], ["H", "2i", 0.225, 0.6926, 0.6649], ["H", "2i", 0.2234, 0.9368, 0.7976], ["H", "2i", 0.2357, 0.2259, 0.726], ["H", "2i", 0.2461, 0.7378, 0.4656], ["H", "2i", 0.2664, 0.6408, 0.2261], ["H", "2i", 0.3905, 0.9208, 0.1174], ["H", "2i", 0.4109, 0.5239, 0.8782], ["H", "2i", 0.4228, 0.242, 0.1907], ["H", "2i", 0.4738, 0.548, 0.2668], ["O", "2i", 0.2491, 0.9091, 0.2926], ["O", "2i", 0.2503, 0.4395, 0.5763], ["O", "2i", 0.2805, 0.4974, 0.3651], ["N", "2i", 0.2053, 0.3797, 0.1621], ["F", "2i", 0.3768, 0.2262, 0.953]], "relaxed_in": "r²SCAN+rVV10", "starting_structure": "a measured one from the Crystallography Open Database"}, "ground_state": {"method": "r²SCAN+rVV10", "program": "dft", "energy_above_hull_meV_per_atom": 281, "magnetic_order": "none"}, "notes_on_the_results": {"notes": ["Electrons, whose edge lies at the zone-boundary point k = (0.5, 0, −0.5): 1.92 mₑ along [110], 43.1 at 6° from [1−10] and 220 at 3° from the normal to the ab plane, with a harmonic mean of 5.46. Their density-of-states mass, with all bands and valleys, is 8.65 mₑ. At the edge's own wavevector, the next band lies 0.66 eV higher. Among the states within 0.1 eV of the edge, that vertical distance falls to about 0.20 eV.", "Holes, whose edge lies at the zone-boundary point k = (0.5, −0.5, 0): 5.02 mₑ at 18° from [110], 22.8 at 16° from [1−10] and 56 at 11° from the normal to the ab plane, with a harmonic mean of 11.5. Their density-of-states mass, with all bands and valleys, is 7.68 mₑ. At the edge's own wavevector, the next band lies 0.34 eV lower. Among the states within 0.1 eV of the edge, that vertical distance falls to about 0.21 eV.", "The gap of these bands, 1.12 eV, is well under HSE06's with spin–orbit coupling, 1.96, so their edges may be other states than the real ones, or have other shapes.", "The remaining notes are on the crystal's structure and ground state.", "The crystal's relaxation moved far from the starting structure.", "Its volume ends 8% smaller than in the measured structure from which it began. The calculation leaves out thermal and zero-point expansion.", "In our tests on crystals of molecules, so narrow a gap in r²SCAN+rVV10 was typically 25 to 40% narrower than HSE06's, which may itself be too narrow."], "on_the_method": {"known_error": "We have no test on crystals of molecules or on bands as narrow as its electrons' and holes', whose masses depend strongly on the functional, and whose real carriers often hop as small polarons."}}, "run_times": {"this_property": ["r²SCAN+rVV10 single point with band energies, 6 runs (70 atoms, 18 k-points): from 9 s (bands at 1 k-point) to 99 s (bands at 320 k-points) on 16 vCPUs, summing to 6.6 min.", "BoltzTraP2, band interpolation and Boltzmann transport (70 atoms, 4 bands, 572 irreducible k-points): 5 s on 4 vCPUs (AMD EPYC).", "Together these used 1.8 vCPU-hours."]}}